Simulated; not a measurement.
{"formula": "LaWO4Cl", "space_group": "Pnma", "property": "large polarons", "method": {"name": "r²SCAN, by Fröhlich's model and Feynman's solution of it, from the band masses, the Born charges and the vibrations at Γ", "program": "dft", "known_error": "In our tests on six simple semiconductors and halides, the electrons' coupling lay within 20% of the value that follows from measurements in five (listed by Devreese, arXiv:cond-mat/0004497) and was half of it in CuCl (whose measured phonon we took from memory), and holes, edges of d or f bands and compounds of Pb, Bi or Po weren't tested."}, "notes": ["Spin–orbit coupling is left out. Where an edge is made of the levels of W, other than s levels, it can change that carrier's mass severalfold, and the other values change with the mass.", "Masses are in electron masses, at the polar phonons' energy from each band edge, and α is the Fröhlich coupling. The model leaves out short-range forces, which can trap a carrier whatever its α.", "Here k is in the reciprocal vectors of the cell that is given.", "The remaining notes are on the crystal's structure and ground state.", "A real form can lie above another if it is made at high pressure or temperature. DFT can also misrank two forms, as r²SCAN puts rutile above anatase, and hcp Co above bcc.", "In a wide-gap oxide of Ti, V, Nb, Ta, Mo or W, the gap in r²SCAN is typically 0 to 15% below the measured edge of absorption, by our tests."], "caution": "Some of these results are doubtful; see the notes after them.", "values": {"electron_frohlich_coupling": 5.87, "electron_polaron_binding_meV": null, "electron_polaron_mass_m_e": null, "hole_frohlich_coupling": null, "hole_polaron_binding_meV": null, "hole_polaron_mass_m_e": null, "mean_longitudinal_polar_phonon_meV": 42}, "structure": {"cell": {"a": 19.218, "b": 5.809, "c": 4.014}, "sites": [["La", "4c", 0.1025, 0.25, 0.2472], ["W", "4c", 0.3193, 0.25, 0.1816], ["O", "4c", 0.2285, 0.25, 0.257], ["O", "4c", 0.3233, 0.25, 0.7399], ["O", "8d", 0.1341, 0.0176, 0.7516], ["Cl", "4c", 0.4845, 0.25, 0.7523]], "relaxed_in": "r²SCAN", "starting_structure": "a calculated one from the Materials Project"}, "ground_state": {"method": "r²SCAN", "program": "dft", "energy_above_hull_meV_per_atom": 11, "magnetic_order": "none"}, "notes_on_the_results": {"notes": ["ε∞ is 4.05 and ε₀ is 18.8, and 1/ε∞ − 1/ε₀, as a mean over directions, is 0.189. The longitudinal polar modes that screen most lie between 19 and 111 meV. One mean stands for them only roughly.", "Electrons, at Γ: the conductivity mass is 1.7, and α uses ⟨√m⟩² = 2.6, over 2 bands. Summed over the polar modes, α is 5.87, and with a mean phonon of 41 meV the length √(ħ/2mω) is 6.0 Å. The polaron is bound by 270 meV, and its mass is 78. With the band's anisotropy, the coupling is taken to add to the polaron's mass as α = 8.49 would in a round band. The bands' mixing, which is left out, would make the polaron heavier. By direction and band, the masses run from about 0.75 to 39 or more, so one mass stands for them only roughly. The polaron's binding and mass count as no value, since so strongly coupled a carrier may well trap itself and hop, which a large polaron's model doesn't describe.", "Holes, at Γ: the conductivity mass is 1.5, and α uses ⟨√m⟩² = 2.0, over 2 bands. Summed over the polar modes, α is 5.02, and with a mean phonon of 43 meV the length √(ħ/2mω) is 6.6 Å. The polaron is bound by 231 meV, and its mass is 26. With the band's anisotropy, the coupling is taken to add to the polaron's mass as α = 7.21 would in a round band. The bands' mixing, which is left out, would make the polaron heavier. By direction and band, the masses run from about 0.67 to 10 or more, so one mass stands for them only roughly. The polaron's mass is unsure, since at so strong a coupling it rises steeply with any error in α, and the carrier may trap itself. None of these numbers for the holes counts as a value, since in r²SCAN another valley at the zone-boundary point k = (0, 0.5, 0.5), or a flat stretch of the band, lies within 0.05 eV of their edge, and the model leaves that out.", "The lowest vibration at Γ, at 9 cm⁻¹, is too near zero to tell whether the crystal would distort.", "The remaining notes are on the crystal's structure and ground state.", "The crystal lies 11 meV per atom above another structure of this formula, one built by analogy with a form of LaMoO₄Cl, in space group P2_1/c."]}, "run_times": {"this_property": ["r²SCAN DFPT Γ-point phonons, permittivity and Born charges with their ground state (28 atoms, 20 k-points, further k-points of its own for the field's response): 1.8 min on 16 vCPUs (AMD EPYC).", "r²SCAN single point with band energies, 3 runs (28 atoms, 20 k-points): from 9 s (bands at 17 k-points) to 17 s (bands at 56 k-points) on 16 vCPUs (AMD EPYC), summing to 36 s.", "r²SCAN single point with band energies (28 atoms, 20 k-points, bands at 4 k-points): 16 s on 4 vCPUs (AMD EPYC).", "Together these used 40 vCPU-minutes."]}}